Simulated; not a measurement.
{"material": "β-Al₁.₅In₀.₅O₃/β-Al₀.₇₅In₀.₅Ga₀.₇₅O₃ on β-Al₀.₇₅In₀.₅Ga₀.₇₅O₃(010)", "family": "junctions of β-Ga₂O₃'s alloys", "design": {"substrate": "beta-Al0.75In0.5Ga0.75O3", "face": "010", "first": "beta-Al1.5In0.5O3", "second": "beta-Al0.75In0.5Ga0.75O3"}, "junction": "β-Al₁.₅In₀.₅O₃/β-Al₀.₇₅In₀.₅Ga₀.₇₅O₃ on β-Al₀.₇₅In₀.₅Ga₀.₇₅O₃(010)", "structure": "β-gallia", "substrate": "β-Al₀.₇₅In₀.₅Ga₀.₇₅O₃", "face": "(010)", "method": {"program": "dft", "version": "0.2.0 for most permittivities and relaxations of superlattices", "settings": "PAW at 520 eV. Each layer is relaxed in r²SCAN as a strained bulk crystal. Its band edges are those of a dielectric-dependent hybrid, which is PBE0 with its share of exact exchange set once to the inverse of the layer's electronic permittivity in r²SCAN. r²SCAN adds the shifts from a finer k-mesh and from spin–orbit coupling. The potentials at the atoms of an r²SCAN superlattice line up the two layers, whose middles are held while the interfaces relax, and the barriers are the mean of its two interfaces'."}, "check_against_measurements": {"summary": "The barrier for electrons was compared with 10 measured junctions of β-(Al,Ga)₂O₃ on β-Ga₂O₃ (Bhuiyan et al., 2020, 2021 and 2023; Wakabayashi et al., 2018), each a valence offset from photoemission plus measured gaps, with up to 52% Al, which was rounded to eighths. Its mean error was 0.07 eV in a value and 0.12 eV in a change between two junctions, but nine of the ten come from one laboratory and are uncertain by 0.15 to 0.2 eV, and four are on (100), which isn't offered here since its calculated value depends by up to 0.2 eV on where the alloy's cell is cut. The barrier for holes, on which the type of alignment rests, failed its check, and the face's effect, alloys with In or more Al, other substrates and the gaps are unchecked.", "properties": {"barrier for electrons": {"bar": "met", "least_change_taken_as_resolved": "0.2 eV"}}, "failed": {"barrier for holes": "an error in a change of 0.133 eV, against a bar of 0.06 and 0.125 for predicting no change"}}, "warnings": "An alloy is one small ordered cell, the interfaces are undoped, and the atoms don't vibrate. Whether a layer could be grown, or would relax its strain, separate or take another structure, is untested.", "definitions": "The barrier for electrons is the second layer's conduction edge less the first's, and that for holes is the first's valence edge less the second's. Of the four methods, the last is the result, and the only one that the check against measurements speaks of. The substrate only sets the lattice in the plane. Strain is positive under tension, against a lattice that in an alloy is interpolated linearly between calculated ones.", "barriers_from_the_first_layer_into_the_second_eV": {"r²SCAN": {"electrons": -0.738, "holes": -0.005}, "HSE06": {"electrons": -0.688, "holes": -0.045}, "dielectric-dependent hybrid": {"electrons": -0.788, "holes": -0.241}, "that hybrid with spin–orbit coupling": {"electrons": -0.788, "holes": -0.241}}, "calculated_alignment": "straddling (type I)", "layers": [{"material": "β-Al₁.₅In₀.₅O₃", "is_an_ordered_model_of_an_alloy": true, "strains_along_the_cell_vectors_in_the_plane_percent": [1.23, 1.36], "principal_strains_in_the_plane_percent": [1.21, 1.42], "strain_along_the_growth_percent": -0.21, "mean_bonds_A": {"In–O": 2.152, "Al–O": 1.98, "Al–O in tetrahedra": 1.782}, "electronic_permittivity_r2scan": 3.23, "share_of_exact_exchange": 0.31, "orbitals_of_the_edges_r2scan": {"valence": {"O 2p": 0.97, "Al 3p": 0.02}, "conduction": {"O 2s": 0.277, "O 2p": 0.092, "In 5s": 0.329, "In 5p": 0.019, "Al 3s": 0.273, "Al 3p": 0.01}}, "gap_eV": {"r²SCAN": 3.58, "HSE06": 4.637, "dielectric-dependent hybrid": 5.98, "that hybrid with spin–orbit coupling": 5.982}, "structure_before_relaxing_A": {"symbols": ["O", "O", "O", "O", "O", "O", "O", "O", "O", "O", "O", "O", "In", "In", "Al", "Al", "Al", "Al", "Al", "Al"], "cell": [[5.843, 0.0, 0.0], [-2.785182, 12.134466, 0.0], [0.0, 0.0, 3.01134]], "positions": [[0.183175, 2.002187, 0.0], [2.807772, 2.099263, 0.0], [0.1202, 6.018695, 0.0], [2.937617, 6.115771, 0.0], [0.250045, 10.035203, 0.0], [2.874643, 10.132279, 0.0], [4.330208, 0.048538, 1.50567], [1.642636, 3.96797, 1.50567], [4.267234, 4.065046, 1.50567], [-1.209416, 8.06942, 1.50567], [1.415181, 8.166495, 1.50567], [-1.272391, 12.085928, 1.50567], [3.061336, 4.125718, 0.0], [-0.003518, 8.008747, 0.0], [1.389073, 1.941515, 1.50567], [1.668745, 10.192951, 1.50567], [4.394519, 1.092102, 0.0], [-1.336701, 11.042364, 0.0], [0.05589, 4.975131, 1.50567], [3.001927, 7.159335, 1.50567]]}, "structure_after_relaxing_A": {"symbols": ["O", "O", "O", "O", "O", "O", "O", "O", "O", "O", "O", "O", "In", "In", "Al", "Al", "Al", "Al", "Al", "Al"], "cell": [[5.843, 0.0, 0.0], [-2.785182, 12.134466, 0.0], [0.0, 0.0, 3.028688]], "positions": [[0.166171, 1.767781, 0.0], [2.768907, 1.906487, 0.0], [0.164094, 5.817549, -0.0], [2.893723, 6.316916, 0.0], [0.288911, 10.227979, -0.0], [2.891647, 10.366685, -0.0], [4.336284, 0.097784, 1.514344], [1.441329, 3.763729, 1.514344], [4.374392, 4.064036, 1.514344], [-1.316574, 8.07043, 1.514344], [1.616489, 8.370737, 1.514344], [-1.278466, 12.036682, 1.514344], [2.96319, 4.109505, -0.0], [0.094628, 8.02496, 0.0], [1.335106, 1.760518, 1.514344], [1.722712, 10.373948, 1.514344], [4.375099, 1.023128, 0.0], [-1.317282, 11.111338, -0.0], [0.052163, 4.888074, 1.514344], [3.005655, 7.246391, 1.514344]]}}, {"material": "β-Al₀.₇₅In₀.₅Ga₀.₇₅O₃", "is_an_ordered_model_of_an_alloy": true, "strains_along_the_cell_vectors_in_the_plane_percent": [0.0, 0.0], "principal_strains_in_the_plane_percent": [-0.0, -0.0], "strain_along_the_growth_percent": 0.17, "mean_bonds_A": {"In–O": 2.14, "Al–O": 1.977, "Al–O in tetrahedra": 1.801, "Ga–O in tetrahedra": 1.841}, "electronic_permittivity_r2scan": 3.53, "share_of_exact_exchange": 0.283, "orbitals_of_the_edges_r2scan": {"valence": {"O 2p": 0.987, "Ga 3d": 0.006}, "conduction": {"O 2s": 0.272, "O 2p": 0.107, "In 5s": 0.233, "In 5p": 0.015, "Al 3s": 0.092, "Al 3p": 0.006, "Ga 4s": 0.269, "Ga 4p": 0.006}}, "gap_eV": {"r²SCAN": 2.837, "HSE06": 3.904, "dielectric-dependent hybrid": 4.951, "that hybrid with spin–orbit coupling": 4.952}, "structure_before_relaxing_A": {"symbols": ["O", "O", "O", "O", "O", "O", "O", "O", "O", "O", "O", "O", "In", "In", "Al", "Al", "Al", "Ga", "Ga", "Ga"], "cell": [[5.843, 0.0, 0.0], [-2.785182, 12.134466, 0.0], [0.0, 0.0, 3.084]], "positions": [[0.183175, 2.002187, 0.0], [2.807772, 2.099263, 0.0], [0.1202, 6.018695, 0.0], [2.937617, 6.115771, 0.0], [0.250045, 10.035203, 0.0], [2.874643, 10.132279, 0.0], [4.330208, 0.048538, 1.542], [1.642636, 3.96797, 1.542], [4.267234, 4.065046, 1.542], [-1.209416, 8.06942, 1.542], [1.415181, 8.166495, 1.542], [-1.272391, 12.085928, 1.542], [3.061336, 4.125718, 0.0], [-0.003518, 8.008747, 0.0], [1.389073, 1.941515, 1.542], [1.668745, 10.192951, 1.542], [4.394519, 1.092102, 0.0], [-1.336701, 11.042364, 0.0], [0.05589, 4.975131, 1.542], [3.001927, 7.159335, 1.542]]}, "structure_after_relaxing_A": {"symbols": ["O", "O", "O", "O", "O", "O", "O", "O", "O", "O", "O", "O", "In", "In", "Al", "Al", "Al", "Ga", "Ga", "Ga"], "cell": [[5.843, 0.0, 0.0], [-2.785182, 12.134466, 0.0], [0.0, 0.0, 3.089326]], "positions": [[0.156553, 1.780875, 0.0], [2.770455, 1.880979, 0.0], [0.160656, 5.903106, -0.0], [2.922515, 6.222724, 0.0], [0.339888, 10.239268, -0.0], [2.839329, 10.331054, 0.0], [4.353177, 0.104143, 1.544663], [1.488646, 3.723002, 1.544663], [4.35966, 3.972477, 1.544663], [-1.295361, 8.178951, 1.544663], [1.567561, 8.394303, 1.544663], [-1.289846, 12.094337, 1.544663], [2.984596, 4.045215, 0.0], [0.086758, 8.065407, -0.0], [1.306694, 1.776516, 1.544663], [1.713307, 10.384238, 1.544663], [4.373622, 1.010525, 0.0], [-1.327691, 11.105363, -0.0], [0.054679, 4.89508, 1.544663], [3.012977, 7.237094, 1.544663]]}}], "superlattice": {"thicknesses_A": {"β-Al₀.₇₅In₀.₅Ga₀.₇₅O₃": 10.8, "β-Al₁.₅In₀.₅O₃": 10.6}, "atoms_held": [2, 5, 9, 12, 16, 19, 22, 25, 29, 32, 36, 39, 44, 47, 50, 53, 58, 61, 64, 67, 71, 74, 78, 81, 85, 88, 93, 96, 100, 103, 107, 110, 113, 116, 121, 124, 127, 130, 135, 138], "structure_before_relaxing_A": {"symbols": ["O", "O", "O", "O", "O", "O", "O", "O", "O", "O", "O", "O", "O", "O", "O", "O", "O", "O", "O", "O", "O", "O", "O", "O", "O", "O", "O", "O", "O", "O", "O", "O", "O", "O", "O", "O", "O", "O", "O", "O", "O", "O", "In", "In", "In", "In", "In", "In", "In", "Al", "Al", "Al", "Al", "Al", "Al", "Al", "Al", "Al", "Al", "Al", "Ga", "Ga", "Ga", "Ga", "Ga", "Ga", "Ga", "Ga", "Ga", "Ga", "O", "O", "O", "O", "O", "O", "O", "O", "O", "O", "O", "O", "O", "O", "O", "O", "O", "O", "O", "O", "O", "O", "O", "O", "O", "O", "O", "O", "O", "O", "O", "O", "O", "O", "O", "O", "O", "O", "O", "O", "O", "O", "In", "In", "In", "In", "In", "In", "In", "Al", "Al", "Al", "Al", "Al", "Al", "Al", "Al", "Al", "Al", "Al", "Al", "Al", "Al", "Al", "Al", "Al", "Al", "Al", "Al", "Al"], "cell": [[5.843, 0.0, 0.0], [-2.785182, 12.134466, 0.0], [0.0, 0.0, 21.413049]], "positions": [[0.156553, 1.780875, 0.0], [0.156553, 1.780875, 3.089326], [0.156553, 1.780875, 6.178652], [0.156553, 1.780875, 9.267978], [2.770455, 1.880979, 3.089326], [2.770455, 1.880979, 6.178652], [2.770455, 1.880979, 9.267978], [0.160656, 5.903106, 0.0], [0.160656, 5.903106, 3.089326], [0.160656, 5.903106, 6.178652], [0.160656, 5.903106, 9.267978], [2.922515, 6.222724, 3.089326], [2.922515, 6.222724, 6.178652], [2.922515, 6.222724, 9.267978], [0.339888, 10.239268, 0.0], [0.339888, 10.239268, 3.089326], [0.339888, 10.239268, 6.178652], [0.339888, 10.239268, 9.267978], [2.839329, 10.331054, 3.089326], [2.839329, 10.331054, 6.178652], [2.839329, 10.331054, 9.267978], [4.353177, 0.104143, 1.544663], [4.353177, 0.104143, 4.633989], [4.353177, 0.104143, 7.723315], [1.488646, 3.723002, 1.544663], [1.488646, 3.723002, 4.633989], [1.488646, 3.723002, 7.723315], [1.488646, 3.723002, 10.812641], [4.35966, 3.972477, 1.544663], [4.35966, 3.972477, 4.633989], [4.35966, 3.972477, 7.723315], [-1.295361, 8.178951, 1.544663], [-1.295361, 8.178951, 4.633989], [-1.295361, 8.178951, 7.723315], [-1.295361, 8.178951, 10.812641], [1.567561, 8.394303, 1.544663], [1.567561, 8.394303, 4.633989], [1.567561, 8.394303, 7.723315], [-1.289846, 12.094337, 1.544663], [-1.289846, 12.094337, 4.633989], [-1.289846, 12.094337, 7.723315], [-1.289846, 12.094337, 10.812641], [2.984596, 4.045215, 0.0], [2.984596, 4.045215, 3.089326], [2.984596, 4.045215, 6.178652], [2.984596, 4.045215, 9.267978], [0.086758, 8.065407, 3.089326], [0.086758, 8.065407, 6.178652], [0.086758, 8.065407, 9.267978], [1.306694, 1.776516, 1.544663], [1.306694, 1.776516, 4.633989], [1.306694, 1.776516, 7.723315], [1.713307, 10.384238, 1.544663], [1.713307, 10.384238, 4.633989], [1.713307, 10.384238, 7.723315], [1.713307, 10.384238, 10.812641], [4.373622, 1.010525, 0.0], [4.373622, 1.010525, 3.089326], [4.373622, 1.010525, 6.178652], [4.373622, 1.010525, 9.267978], [-1.327691, 11.105363, 3.089326], [-1.327691, 11.105363, 6.178652], [-1.327691, 11.105363, 9.267978], [0.054679, 4.89508, 1.544663], [0.054679, 4.89508, 4.633989], [0.054679, 4.89508, 7.723315], [3.012977, 7.237094, 1.544663], [3.012977, 7.237094, 4.633989], [3.012977, 7.237094, 7.723315], [3.012977, 7.237094, 10.812641], [0.166171, 1.767781, 12.326985], [0.166171, 1.767781, 15.355673], [0.166171, 1.767781, 18.384361], [2.768907, 1.906487, 12.326985], [2.768907, 1.906487, 15.355673], [2.768907, 1.906487, 18.384361], [2.768907, 1.906487, 0.0], [0.164094, 5.817549, 12.326985], [0.164094, 5.817549, 15.355673], [0.164094, 5.817549, 18.384361], [2.893723, 6.316916, 12.326985], [2.893723, 6.316916, 15.355673], [2.893723, 6.316916, 18.384361], [2.893723, 6.316916, 0.0], [0.288911, 10.227979, 12.326985], [0.288911, 10.227979, 15.355673], [0.288911, 10.227979, 18.384361], [2.891647, 10.366685, 12.326985], [2.891647, 10.366685, 15.355673], [2.891647, 10.366685, 18.384361], [2.891647, 10.366685, 0.0], [4.336284, 0.097784, 10.812641], [4.336284, 0.097784, 13.841329], [4.336284, 0.097784, 16.870017], [4.336284, 0.097784, 19.898705], [1.441329, 3.763729, 13.841329], [1.441329, 3.763729, 16.870017], [1.441329, 3.763729, 19.898705], [4.374392, 4.064036, 10.812641], [4.374392, 4.064036, 13.841329], [4.374392, 4.064036, 16.870017], [4.374392, 4.064036, 19.898705], [-1.316574, 8.07043, 13.841329], [-1.316574, 8.07043, 16.870017], [-1.316574, 8.07043, 19.898705], [1.616489, 8.370737, 10.812641], [1.616489, 8.370737, 13.841329], [1.616489, 8.370737, 16.870017], [1.616489, 8.370737, 19.898705], [-1.278466, 12.036682, 13.841329], [-1.278466, 12.036682, 16.870017], [-1.278466, 12.036682, 19.898705], [2.96319, 4.109505, 12.326985], [2.96319, 4.109505, 15.355673], [2.96319, 4.109505, 18.384361], [0.094628, 8.02496, 12.326985], [0.094628, 8.02496, 15.355673], [0.094628, 8.02496, 18.384361], [0.094628, 8.02496, 0.0], [1.335106, 1.760518, 10.812641], [1.335106, 1.760518, 13.841329], [1.335106, 1.760518, 16.870017], [1.335106, 1.760518, 19.898705], [1.722712, 10.373948, 13.841329], [1.722712, 10.373948, 16.870017], [1.722712, 10.373948, 19.898705], [4.375099, 1.023128, 12.326985], [4.375099, 1.023128, 15.355673], [4.375099, 1.023128, 18.384361], [-1.317282, 11.111338, 12.326985], [-1.317282, 11.111338, 15.355673], [-1.317282, 11.111338, 18.384361], [-1.317282, 11.111338, 0.0], [0.052163, 4.888074, 10.812641], [0.052163, 4.888074, 13.841329], [0.052163, 4.888074, 16.870017], [0.052163, 4.888074, 19.898705], [3.005655, 7.246391, 13.841329], [3.005655, 7.246391, 16.870017], [3.005655, 7.246391, 19.898705]]}, "structure_after_relaxing_A": {"symbols": ["O", "O", "O", "O", "O", "O", "O", "O", "O", "O", "O", "O", "O", "O", "O", "O", "O", "O", "O", "O", "O", "O", "O", "O", "O", "O", "O", "O", "O", "O", "O", "O", "O", "O", "O", "O", "O", "O", "O", "O", "O", "O", "In", "In", "In", "In", "In", "In", "In", "Al", "Al", "Al", "Al", "Al", "Al", "Al", "Al", "Al", "Al", "Al", "Ga", "Ga", "Ga", "Ga", "Ga", "Ga", "Ga", "Ga", "Ga", "Ga", "O", "O", "O", "O", "O", "O", "O", "O", "O", "O", "O", "O", "O", "O", "O", "O", "O", "O", "O", "O", "O", "O", "O", "O", "O", "O", "O", "O", "O", "O", "O", "O", "O", "O", "O", "O", "O", "O", "O", "O", "O", "O", "In", "In", "In", "In", "In", "In", "In", "Al", "Al", "Al", "Al", "Al", "Al", "Al", "Al", "Al", "Al", "Al", "Al", "Al", "Al", "Al", "Al", "Al", "Al", "Al", "Al", "Al"], "cell": [[5.843, 0.0, 0.0], [-2.785182, 12.134466, 0.0], [0.0, 0.0, 21.413049]], "positions": [[0.161641, 1.776923, 0.020114], [0.162186, 1.768636, 3.087878], [0.156553, 1.780875, 6.178652], [0.162784, 1.771612, 9.260776], [2.767717, 1.876047, 3.080399], [2.770455, 1.880979, 6.178652], [2.773525, 1.886313, 9.284242], [0.159982, 5.867622, -0.047733], [0.157764, 5.900882, 3.083422], [0.160656, 5.903106, 6.178652], [0.157189, 5.860373, 9.329751], [2.914231, 6.227239, 3.083243], [2.922515, 6.222724, 6.178652], [2.906848, 6.225331, 9.262696], [0.287254, 10.247723, 0.014106], [0.341377, 10.242145, 3.095366], [0.339888, 10.239268, 6.178652], [0.344076, 10.230401, 9.252179], [2.843674, 10.338305, 3.090691], [2.839329, 10.331054, 6.178652], [2.845625, 10.333662, 9.256951], [4.345773, 0.104871, 1.556371], [4.353177, 0.104143, 4.633989], [4.350647, 0.104998, 7.717124], [1.488292, 3.726919, 1.552057], [1.488646, 3.723002, 4.633989], [1.489416, 3.724312, 7.721354], [1.447606, 3.758425, 10.79077], [4.352272, 3.987135, 1.54422], [4.35966, 3.972477, 4.633989], [4.361905, 3.977232, 7.722237], [-1.291474, 8.158924, 1.553452], [-1.295361, 8.178951, 4.633989], [-1.286462, 8.162092, 7.725677], [-1.28804, 8.163484, 10.790276], [1.568541, 8.402648, 1.543501], [1.567561, 8.394303, 4.633989], [1.570811, 8.388971, 7.717839], [-1.285134, 12.066565, 1.493088], [-1.289846, 12.094337, 4.633989], [-1.284391, 12.095788, 7.727237], [-1.282286, 12.067126, 10.851576], [2.973337, 4.08035, 0.005122], [2.981842, 4.050299, 3.090669], [2.984596, 4.045215, 6.178652], [2.986352, 4.052041, 9.269331], [0.089482, 8.067109, 3.093045], [0.086758, 8.065407, 6.178652], [0.101292, 8.041219, 9.260333], [1.317478, 1.764666, 1.551863], [1.306694, 1.776516, 4.633989], [1.303089, 1.777511, 7.714011], [1.721057, 10.38575, 1.544526], [1.713307, 10.384238, 4.633989], [1.710493, 10.382422, 7.722765], [1.719766, 10.379459, 10.800147], [4.37524, 1.01968, 0.025646], [4.374257, 1.008758, 3.095133], [4.373622, 1.010525, 6.178652], [4.376921, 1.009506, 9.254726], [-1.323335, 11.116066, 3.074394], [-1.327691, 11.105363, 6.178652], [-1.319254, 11.106291, 9.27807], [0.054122, 4.902076, 1.52758], [0.054679, 4.89508, 4.633989], [0.057205, 4.90485, 7.742937], [3.008286, 7.2353, 1.531931], [3.012977, 7.237094, 4.633989], [3.016235, 7.235466, 7.720635], [3.018251, 7.231059, 10.811235], [0.160752, 1.78024, 12.318204], [0.166171, 1.767781, 15.355673], [0.167381, 1.766167, 18.389603], [2.772863, 1.904875, 12.32396], [2.768907, 1.906487, 15.355673], [2.770309, 1.904342, 18.386702], [2.770141, 1.895993, -0.002791], [0.157678, 5.819235, 12.323866], [0.164094, 5.817549, 15.355673], [0.163724, 5.823694, 18.377668], [2.897765, 6.270473, 12.385958], [2.893723, 6.316916, 15.355673], [2.895383, 6.316458, 18.380418], [2.904743, 6.271217, -0.045549], [0.290276, 10.237545, 12.32596], [0.288911, 10.227979, 15.355673], [0.286853, 10.230516, 18.388091], [2.888962, 10.365083, 12.317419], [2.891647, 10.366685, 15.355673], [2.889189, 10.368429, 18.389003], [2.886366, 10.369462, 0.023804], [4.346983, 0.099099, 10.786853], [4.339437, 0.100346, 13.834943], [4.336284, 0.097784, 16.870017], [4.341577, 0.09961, 19.913345], [1.444183, 3.761924, 13.836346], [1.441329, 3.763729, 16.870017], [1.44143, 3.76253, 19.906553], [4.384311, 4.05765, 10.798254], [4.381747, 4.052937, 13.846101], [4.374392, 4.064036, 16.870017], [4.383136, 4.053868, 19.89935], [-1.316618, 8.081048, 13.837152], [-1.316574, 8.07043, 16.870017], [-1.326396, 8.09342, 19.903223], [1.576416, 8.396888, 10.800355], [1.616904, 8.373649, 13.838482], [1.616489, 8.370737, 16.870017], [1.615584, 8.378422, 19.908305], [-1.283275, 12.038403, 13.844109], [-1.278466, 12.036682, 16.870017], [-1.286341, 12.035534, 19.901188], [2.978087, 4.083424, 12.321264], [2.96319, 4.109505, 15.355673], [2.965646, 4.103751, 18.388253], [0.096207, 8.027616, 12.325751], [0.094628, 8.02496, 15.355673], [0.091944, 8.031086, 18.38972], [0.084584, 8.05531, 0.008518], [1.323896, 1.771243, 10.792121], [1.330238, 1.763203, 13.836961], [1.335106, 1.760518, 16.870017], [1.33241, 1.758856, 19.912447], [1.72113, 10.378214, 13.836309], [1.722712, 10.373948, 16.870017], [1.724991, 10.379771, 19.909794], [4.376535, 1.01929, 12.311949], [4.375099, 1.023128, 15.355673], [4.376228, 1.020271, 18.391709], [-1.319376, 11.107279, 12.335533], [-1.317282, 11.111338, 15.355673], [-1.319559, 11.113882, 18.385325], [-1.323545, 11.114921, 0.002774], [0.0609, 4.882311, 10.814945], [0.054634, 4.885683, 13.840739], [0.052163, 4.888074, 16.870017], [0.054342, 4.887969, 19.884764], [3.00759, 7.253201, 13.857067], [3.005655, 7.246391, 16.870017], [3.003882, 7.251471, 19.887564]]}}, "run_times": ["r²SCAN relaxation of a strained layer in the DFT code, 2 runs (20 atoms): 19 to 48 s each on 16 vCPUs (AMD EPYC).", "r²SCAN bands and permittivity of a strained layer in the DFT code, 2 runs (20 atoms): 54 to 87 s each on 16 vCPUs (AMD EPYC).", "r²SCAN, HSE06, dielectric-dependent hybrid and spin–orbit levels of a strained layer in the DFT code, 2 runs (20 atoms): 51 to 113 s each on 16 vCPUs (AMD EPYC).", "r²SCAN relaxation of the superlattice (140 atoms): 87 s on 16 vCPUs (AMD EPYC)."]}